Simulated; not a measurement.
{"formula": "HfZr9Zn2", "space_group": "P4/mmm", "property": "plasma frequency and Fermi velocity", "method": {"name": "r²SCAN", "program": "The DFT code and BoltzTraP2 26.3.1", "known_error": "In our tests on 28 metals, its plasma frequencies missed the measured ones by 13% in the median and were mostly too high, most of all in the magnets Fe and FeSn, at 1.7 and 2.6 times the measured."}, "notes": ["BoltzTraP2 interpolated the bands from 1320 irreducible k-points. The sums over the Fermi surface are at 300 K, without spin–orbit coupling. The plasma frequency is Drude's, unscreened. All electrons are taken to have one mean free path λ, which isn't calculated. Correlations that make electrons heavier are left out."], "values": {"plasma_frequency_eV": 2.75, "rms_fermi_velocity_1e5_m_per_s": 2.52, "resistivity_times_mean_free_path_1e-16_ohm_m2": 17.9, "lowest_plasma_frequency_eV": 2.22, "highest_plasma_frequency_eV": 2.98, "resistivity_times_mean_free_path_along_best_axis_1e-16_ohm_m2": 15.3, "resistivity_times_mean_free_path_along_worst_axis_1e-16_ohm_m2": 27.2}, "structure": {"cell": {"a": 4.415, "c": 13.193}, "sites": [["Hf", "1a", 0, 0, 0], ["Zr", "1c", 0.5, 0.5, 0], ["Zr", "2e", 0, 0.5, 0.5], ["Zr", "2h", 0.5, 0.5, 0.3406], ["Zr", "4i", 0, 0.5, 0.1728], ["Zn", "2g", 0, 0, 0.3391]], "relaxed_in": "r²SCAN", "starting_structure": "a calculated one from the Alexandria database"}, "ground_state": {"method": "r²SCAN", "program": "dft", "energy_above_hull_meV_per_atom": 58, "magnetic_order": "none"}, "notes_on_the_results": {"notes": ["The plasma frequency is 2.98 eV in the ab plane and 2.22 along c, with a root mean square of 2.75. On their own k-mesh, these sums have 0.98 states per eV and atom at the Fermi level.", "The resistivity times λ is 15.3 × 10⁻¹⁶ Ω m² in the ab plane and 27.2 along c, with a harmonic mean of 17.9."]}, "run_times": {"this_property": ["r²SCAN single point with band energies, 9 runs (12 atoms, 243 k-points): from 10 s (bands at 320 k-points) to 57 s (bands at 1,320 k-points) on 16 vCPUs, summing to 3.6 min.", "BoltzTraP2, band interpolation and Boltzmann transport, 5 runs (12 atoms, 13 bands): from 3 s (44 irreducible k-points) to 20 s (1,320 irreducible k-points) on 4 vCPUs (Intel Xeon), summing to 37 s.", "Together these used 60 vCPU-minutes."]}}